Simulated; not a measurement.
{"formula": "Pd2ZrAl", "space_group": "Fm-3m", "property": "Raman spectrum", "method": {"name": "harmonic modes at Γ, from force constants by perturbation theory in r²SCAN", "program": "The DFT code, with our own scripts for the modes and their symmetries", "known_error": "In our tests on 8 metals, half of 23 measured Raman lines were met within 2.1%, but three were 13 to 15% off."}, "notes": ["The lines' areas aren't calculated.", "The k-points can move a metal's low modes far: in our tests a denser mesh raised one by half in one metal, and made a large imaginary one real in another.", "Wavevectors q are in the reciprocal axes of the conventional cell.", "The remaining notes are on the crystal's structure and ground state.", "A real form can lie above another if it is made at high pressure or temperature. DFT can also misrank two forms, as r²SCAN puts rutile above anatase, and hcp Co above bcc."], "caution": "Some of these results are doubtful; see the notes after them.", "structure": {"cell": {"a": 6.423}, "sites": [["Pd", "8c", 0.25, 0.25, 0.25], ["Zr", "4a", 0, 0, 0], ["Al", "4b", 0.5, 0.5, 0.5]], "relaxed_in": "r²SCAN", "starting_structure": "a calculated one from the Materials Project"}, "values": {"lines_allowed_by_symmetry": 1, "strongest_line_cm-1": 54, "strongest_line_percent_of_area": null, "strongest_line_efficiency_1e-9_per_cm_per_sr": null, "total_efficiency_1e-9_per_cm_per_sr": null, "lines": [{"frequency_cm-1": 54, "symmetry": "T2g", "kinetic_energy_and_motion": "Pd 100%"}], "optical_modes_by_where_symmetry_allows_them": {"Raman": "T2g", "infrared": "2T1u"}}, "ground_state": {"method": "r²SCAN", "program": "dft", "energy_above_hull_meV_per_atom": 27, "magnetic_order": "none"}, "notes_on_the_results": {"notes": ["In r²SCAN the crystal has no gap, so any laser would be in resonance.", "Its harmonic spectrum, by frozen waves, has a mode of 16i cm⁻¹ at q = (1/2, 1/2, 0), so the crystal may distort at 0 K, and all of this is for the undistorted structure.", "The remaining notes are on the crystal's structure and ground state.", "The crystal lies 27 meV per atom above another structure of this formula, one from OQMD in space group P6_3/mmc."]}, "run_times": {"this_property": ["r²SCAN DFPT Γ-point phonons with their ground state (4 atoms, 15×15×15 k-mesh): 2.0 min on 16 vCPUs (AMD EPYC)."]}}